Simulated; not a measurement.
{"formula": "MgHg2CdTe4", "space_group": "I-42m", "property": "point defect", "of": {"defect": "interstitial H"}, "method": {"name": "r²SCAN+rVV10 supercell at one k-point, searched from several starting structures in PBEsol, corrected for its size, and set against HSE06's band edges", "program": "VASP 6.6.1, with our DFT code for the band edges and the permittivity, and pydefect 0.10.1 for the correction", "known_error": "Hydrogen's levels were 0.07 eV from measured ones on average in eight semiconductors; formation energies were 0.5 eV off for Schottky and Frenkel pairs, nearly all in halides, and a like calculation of neutral oxygen vacancies was 0.8 eV off."}, "notes": ["Charges from +1 to −1 were calculated, in a supercell of 48 atoms whose images lie 12.2 Å apart. There, at one mean-value k-point, away from Γ, VASP relaxed ten defect structures with PBEsol, and then, with r²SCAN+rVV10, the best at each charge that the defect held. A relaxation stops, often at its first step in the second functional, once it is predicted to gain under 4 meV more in the first or 8 meV in the second, and that gain is counted. One that runs out of steps may have up to 50 meV left. The size correction (after Kumagai and Oba) uses a static permittivity of 13.0 to 15.5 by axis.", "H₂ is taken as no richer than at 1000 K and 1 bar, and all else is at 0 K.", "The remaining notes are on the crystal's structure and ground state.", "The ground state's two gaps alone don't show whether spin–orbit coupling has inverted the bands.", "Without spin–orbit coupling, a narrow gap in r²SCAN+rVV10 of a compound of Sb, Te, Hg or Tl can be too wide as well as too narrow.", "With spin–orbit coupling a gap in r²SCAN+rVV10 is usually too narrow, unless the bands are inverted, so it needn't be nearer the real one than the gap without."], "caution": "Some of these results are doubtful; see the notes after them.", "structure": {"cell": {"a": 6.513, "c": 12.954}, "sites": [["Mg", "2a", 0, 0, 0], ["Hg", "4d", 0, 0.5, 0.25], ["Cd", "2b", 0, 0, 0.5], ["Te", "8i", 0.2475, 0.2475, 0.1231]], "relaxed_in": "r²SCAN+rVV10", "starting_structure": "a calculated one from the Alexandria database"}, "values": {"host_band_gap_eV": 1.11, "stable_charges": [1, -1], "further_charges_may_be_stable": true, "transition_levels": [{"charges": "+1/-1", "above_valence_band_eV": 1.03, "below_conduction_band_eV": 0.08}], "formation_energy_with_fermi_level_at_valence_band_top_eV": {"+1": 0.95, "-1": 3.02}, "formation_energy_with_fermi_level_in_mid_gap_eV": 1.51, "growth_for_these_energies": {"favours_the_defect": "most", "chemical_potentials_from_elements_at_0_K_eV": {"H": -0.71}, "in_equilibrium_with": ["H₂ gas at 1000 K and 1 bar"]}}, "ground_state": {"method": "r²SCAN+rVV10", "program": "our DFT code", "energy_above_hull_meV_per_atom": 11, "magnetic_order": "none"}, "notes_on_the_results": {"notes": ["Aligned by the mean electrostatic potential, HSE06's valence-band top lies 0.22 eV below r²SCAN+rVV10's, and its conduction-band bottom 0.18 eV above r²SCAN+rVV10's, whose gap is 0.71 eV with the supercell's settings. These values leave out spin–orbit coupling, which narrows the ground state's gap by 0.24 eV. Unless it is said below, a deep level stays put while those edges move, so its depth changes by that edge's shift.", "The level (+1/−1) takes more than one electron at once, but there the charge 0 lies 0.08 eV higher by a hydrogen-like estimate, so near that a negative U isn't shown.", "At a charge of +1, it has 1 Te at 1.69 Å. At a charge of −1, it has 1 Cd at 1.89 Å and 1 Mg at 1.92 Å, and one Cd atom has moved 0.9 Å towards it.", "The level (+1/−1) lies so near the conduction-band bottom that the charge −1 may not be stable. Only its likeliest places were calculated, so a lower one may have been missed. Only the nearest neighbours are listed, so longer bonds may be left out."]}, "run_times": {"this_property": ["Our DFT code, r²SCAN single point, 2 runs (8 atoms): 9 s (32 k-points) and 15 s (147 k-points) on 4 vCPUs (AMD EPYC).", "Our DFT code, r²SCAN single point with band energies, 3 runs (8 atoms, 75 k-points): from 11 s (bands at 3 k-points) to 27 s (bands at 61 k-points) on 4 vCPUs (AMD EPYC), summing to 50 s.", "Our DFT code, HSE06 single point (8 atoms, 75 k-points): 44 s on 16 vCPUs (AMD EPYC).", "Our DFT code, r²SCAN DFPT Γ-point phonons, permittivity and Born charges with their ground state (8 atoms, 147 k-points, further k-points of its own for the field's response): 89 s on 16 vCPUs (AMD EPYC).", "pydefect, finite-size charge corrections, 11 runs: 2 to 3 s each on 4 vCPUs (Intel Xeon), summing to 24 s.", "Its runs, timed or not, include those on the perfect crystal, and any on an element, but not those behind its hull of competing phases."]}}